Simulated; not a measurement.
{"formula": "K2CuP2O7", "space_group": "Pnma", "property": "relaxed structure and formation energy", "method": {"name": "r²SCAN", "program": "dft", "known_error": "On oxides and halides in our tests, it missed measured formation enthalpies by 0.07 eV per atom and volumes by 1% on average. Its competing phases and elements may have used any of our builds. Put on one zero, their energies agreed within 0.13 meV per atom in nine of ten, but about one magnetic run in fifty ended in another state."}, "notes": ["The hull is built from a list of measured and predicted phases of these elements, in the same method. Most of those were relaxed by a learned potential and then loosely by DFT, which in a few left the potential's cell as it was.", "In our tests the cohesive energies of 22 transition metals missed by 0.4 eV per atom on average, and a compound carries its elements' errors in proportion.", "A label such as K1 counts that element's sites, in the structure's order.", "The formation energy is relative to bcc K, fcc Cu, black P (measured enthalpies usually start from red P or else from white P, which lies higher) and O₂ molecules.", "Its gap is called direct or indirect in the zone of the magnetic cell, which is twice as large as the crystal's primitive cell and folds its bands.", "r²SCAN can choose the wrong magnetic order, or give one to a crystal that really has none."], "caution": "Some of these results are doubtful; see the notes after them.", "values": {"formation_energy_eV_per_atom": -2.2, "energy_above_hull_meV_per_atom": 0, "cohesive_energy_eV_per_atom": 4.89, "band_gap_eV": 2.04, "gap_is_direct": true, "least_direct_gap_eV": 2.04, "density_g_per_cm3": 2.93, "volume_Å3_per_atom": 14.89, "magnetic_order": "antiferromagnetic", "kind_of_order_is_decided_in_this_method": true, "net_moment_μB_per_formula_unit": 0.0, "dimensions_of_bonding": 3, "is_polar": false, "nearest_neighbours_Å": {"P–O": 1.49, "Cu–O": 1.94, "K–O": 2.6}, "neighbours": {"K1": "9 O at 2.82 to 3.08 Å", "K2": "9 O at 2.60 to 3.04 Å", "Cu": "5 O (2 at 1.94, 2 at 1.97 and 1 at 2.63 Å) [CuO₄ square]", "P1 and P2": "4 O at 1.49 to 1.63 Å", "O1": "2 P at 1.62 and 1.63 Å (120° apart)", "O2": "1 P at 1.50 Å, 1 Cu at 2.63 Å and 3 K (2 at 2.67 and 1 at 2.91 Å)", "O3": "1 P at 1.49 Å and 3 K (1 at 2.60 and 2 at 2.82 Å)", "O4 and O5": "1 P at 1.54 Å, 1 Cu at 1.94 to 1.97 Å (P–O–Cu 127°) and 3 K at 2.79 to 3.08 Å"}, "shortest_distances_of_other_pairs_Å": {"K–P": 3.23, "K–Cu": 3.41, "K–K": 3.8}, "lowest_mixture_of_other_formulas": [{"formula": "KCuPO4", "space_group": "Pbca", "share_of_atoms": 0.583, "formation_energy_eV_per_atom": -2.011, "structure_is_from": "the Materials Project"}, {"formula": "KPO3", "space_group": "P2_1/c", "share_of_atoms": 0.417, "formation_energy_eV_per_atom": -2.45, "structure_is_from": "the Materials Project"}], "energy_above_that_mixture_meV_per_atom": -6}, "measured": ["Measurements find no magnetic order, down to 2 K, by susceptibility, heat capacity and NMR, on a polycrystal (Nath et al., arXiv:0804.1262, 2008).", "Measured on K2CuP2O7 (P-421m): volume 14.76 Å³/atom (100 K, diffraction)."], "structure": {"cell": {"a": 14.209, "b": 5.262, "c": 9.557}, "sites": [["K", "4c", 0.0919, 0.25, 0.1282], ["K", "4c", 0.2908, 0.25, 0.8621], ["Cu", "4c", 0.3353, 0.25, 0.2331], ["P", "4c", 0.0503, 0.25, 0.7702], ["P", "4c", 0.1858, 0.25, 0.5548], ["O", "4c", 0.0765, 0.25, 0.6042], ["O", "4c", 0.1875, 0.25, 0.398], ["O", "4c", 0.4458, 0.25, 0.7179], ["O", "8d", 0.0966, 0.0117, 0.8337], ["O", "8d", 0.2288, 0.0082, 0.619]], "relaxed_in": "r²SCAN", "before_relaxation": {"source": "a calculated one from the Materials Project", "space_group": "Pnma", "cell": {"a": 14.174, "b": 5.26, "c": 9.486}, "sites": [["K", "4c", 0.0902, 0.25, 0.1296], ["K", "4c", 0.2988, 0.25, 0.8757], ["Cu", "4c", 0.3296, 0.25, 0.2505], ["P", "4c", 0.0525, 0.25, 0.7761], ["P", "4c", 0.1942, 0.25, 0.5682], ["O", "4c", 0.0839, 0.25, 0.6112], ["O", "4c", 0.1985, 0.25, 0.4105], ["O", "4c", 0.4478, 0.25, 0.7204], ["O", "8d", 0.0967, 0.0124, 0.8428], ["O", "8d", 0.2351, 0.0084, 0.6342]]}}, "notes_on_the_results": {"notes": ["DFT reaches this structure both by itself and after a learned potential has taken the relaxation's first steps. No distortion of lower symmetry was looked for, except any that an order of spins or orbitals brings, so the crystal may be unstable against one.", "Through its 5 O, Cu shares corners with 5 P. Through its 4 O, P1 shares corners with 2 Cu and 1 P (P–O–P 120°). Through its 4 O, P2 shares corners with 3 Cu and 1 P (P–O–P 120°). That count leaves out K.", "Another structure of this formula, a measured one (COD 1562471) in space group P-42_1m, lies 2 meV per atom above the crystal, which counts as a tie, and has nearly the same volume.", "The relaxed crystal is itself among the listed phases, one from the Materials Project, and the Materials Project or the COD lists a sample in its space group.", "Without a U, the gap in r²SCAN of a compound with moments on an open d shell can be several times too narrow."]}, "run_times": {"relaxation_and_ground_state": ["The learned potential PET-MAD, first guess at the structure, which DFT may not use (48 atoms): 12 s on 4 vCPUs (Intel Xeon).", "r²SCAN single point, 17 runs (spin-polarised): from 10 s (48 atoms, 24 k-points, light settings) to 76 s (48 atoms, 72 k-points) on 16 vCPUs, summing to 8.2 min.", "r²SCAN single point (48 atoms, 16 k-points, light settings): 24 s on 4 vCPUs (Intel Xeon).", "r²SCAN relaxation, 2 runs (48 atoms, spin-polarised, 8 steps): 28 s (16 k-points) and 41 s (12 k-points) on 16 vCPUs (AMD EPYC).", "r²SCAN single point with band energies, 2 runs (96 atoms, 36 k-points, spin-polarised): 2.2 min (bands at 30 k-points) and 4.6 min (bands at 41 k-points) on 16 vCPUs.", "Together these used 4.4 vCPU-hours."]}}